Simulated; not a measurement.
{"formula": "SrTiO3", "space_group": "P4mm", "property": "band gap's change with temperature", "method": {"name": "the non-adiabatic theory of Allen, Heine and Cardona, with r²SCAN's electrons and harmonic phonons from displaced atoms in a supercell", "program": "VASP 6.6.1, with our DFT code for the Born charges and the electronic permittivity; phonopy 4.13.0 to test the phonons; and our own scripts for the force constants", "known_error": "In our tests on tetrahedral group IV, III–V and II–VI semiconductors, 12 slopes near 300 K were typically 12% off measurement, mostly too gentle, and 15 zero-point shifts 40% off (most against the values in Miglio et al., arXiv:2011.12765), mostly too large in size, but other crystals may err far more: in LiH the method missed nearly all of the gap's measured fall from 0 to 300 K."}, "notes": ["The remaining notes are on the crystal's structure and ground state.", "The gap in r²SCAN is typically 20 to 30% too narrow, by our tests."], "structure": {"cell": {"a": 3.904, "c": 3.922}, "sites": [["Sr", "1a", 0, 0, 0], ["Ti", "1b", 0.5, 0.5, 0.4965], ["O", "1b", 0.5, 0.5, 0.0161], ["O", "2c", 0.5, 0, 0.516]], "relaxed_in": "r²SCAN", "starting_structure": "a calculated one from the Open Quantum Materials Database"}, "values": {"slope_at_300_K_meV_per_K": null, "zero_point_shift_meV": null, "shift_at_300_K_meV": null}, "measured": ["The measured band gap is 3.25 eV, at an unstated temperature, for the crystal whose published structure has space group Pm-3m (quoted by Ricca and Aschauer, arXiv:2202.01073, 2022).", "The measured zero-point shift of the gap is −336 meV, from extrapolating the gap's dependence on temperature, for the crystal whose published structure has space group Pm-3m (quoted by Miglio et al., arXiv:2011.12765, 2020).", "A measured gap includes the effects of vibrations and of spin–orbit coupling, which usually narrow it, and an optical one is lower again by the exciton's binding. Where the gap is indirect, a value that isn't said to be direct or indirect may be the lowest direct gap."], "ground_state": {"method": "r²SCAN", "program": "our DFT code", "energy_above_hull_meV_per_atom": 0, "band_gap_eV": 2.28, "magnetic_order": "none"}, "notes_on_the_results": {"notes": ["No shift is given. In r²SCAN it has an imaginary phonon, of 9i meV, away from Γ, so there are no harmonic vibrations to average over. That phonon's wave vector is (0.5, 0.5, 0.5), in the reciprocal axes of the cell that is given. Anharmonicity, which is left out, may still hold a warm crystal in this structure."]}, "run_times": {"this_property": ["Our DFT code, r²SCAN single point (5 atoms, 250 k-points): 6 s on 4 vCPUs (AMD EPYC).", "Our DFT code, r²SCAN DFPT permittivity and Born charges with their ground state (5 atoms, 250 k-points, further k-points of its own for the field's response): 12 s on 4 vCPUs (AMD EPYC).", "The learned potential PET-OMAD, relaxation, and quasi-harmonic phonons in supercells (5-atom unit cell): 65 s on 4 vCPUs (Intel Xeon).", "The learned potential PET-MAD, relaxation, and quasi-harmonic phonons in supercells (5-atom unit cell): 2.0 min on 4 vCPUs (Intel Xeon)."]}}